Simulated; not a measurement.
{"formula": "Fe3Am(BO3)4", "space_group": "C2", "property": "refractive index and optical absorption", "method": {"name": "r²SCAN+U by independent particles, moved to HSE06's gap, without excitons, local fields, phonons or spin–orbit coupling", "program": "dft", "known_error": "We have no test on magnets, and in our tests on 54 other crystals with direct gaps over 1.2 eV, it missed the refractive index measured below the gap by 3% on average."}, "notes": ["Spin–orbit coupling, which is left out, splits a partly filled f shell, and may change the gap and this spectrum markedly.", "The onsets share the error of HSE06's gap. We have no test on such magnets, and in our tests on four magnetic dioxides of actinides HSE06 missed the measured gap by 0.3 eV on average.", "The remaining notes are on the crystal's structure and ground state.", "Nearly all the compounds of Am from which the hull is built are copies of like elements' compounds, so a missing competing phase is likelier than usual.", "A partly filled 5f shell has several states in r²SCAN, and a calculation can end in one that is up to 0.1 eV per atom above the lowest, with another gap and another ranking of the magnetic orders. An order of the 5f electrons can distort a crystal far more here than it really does: in our tests it strained a cubic one by 3.5%. In our tests against measurement, r²SCAN bound trivalent americium too weakly, by about 0.8 eV for each Am atom, and tetravalent by 0.4. So it can make americium divalent where it really isn't.", "The ground state's moments on americium are the spins alone, without the orbital moments that spin–orbit coupling brings. In trivalent americium, the usual kind, the orbital moment cancels the spin, so americium may really have no moment.", "r²SCAN puts the filled 5f levels of americium too high and the empty ones too low, so the real gap may be much wider than r²SCAN's, as it was by 1.5 to 2 eV in our tests of three dioxides.", "With spin–orbit coupling a gap in r²SCAN+U is usually too narrow, so it needn't be nearer the real one than the gap without.", "r²SCAN+U can choose the wrong magnetic order, or give one to a crystal that really has none."], "caution": "Some of these results are doubtful; see the notes after them.", "structure": {"cell": {"a": 7.668, "b": 9.44, "c": 6.141, "beta": 113.95}, "sites": [["Fe", "2a", 0, 0, 0], ["Fe", "4c", 0.2202, 0.3306, 0.5357], ["Am", "2a", 0, 0.5831, 0], ["B", "2b", 0, 0.0503, 0.5], ["B", "2b", 0, 0.6059, 0.5], ["B", "4c", 0.2214, 0.2793, 0.0531], ["O", "2b", 0, 0.1963, 0.5], ["O", "2b", 0, 0.4605, 0.5], ["O", "4c", 0.0707, 0.9783, 0.3574], ["O", "4c", 0.0989, 0.6737, 0.3901], ["O", "4c", 0.1705, 0.3644, 0.1975], ["O", "4c", 0.1939, 0.8355, 0.0883], ["O", "4c", 0.2076, 0.1338, 0.0468]], "relaxed_in": "r²SCAN+U (U = 2.5 eV on Fe)", "starting_structure": "a guess, made by putting other elements into another crystal's structure, with its cell estimated from like compounds, by learned potentials and a fit to DFT's volumes"}, "values": {"refractive_index_at_long_wavelengths": 1.89, "electronic_permittivity": 3.57, "refractive_index_at_589_nm": 1.93, "refractive_index_at_589_nm_by_polarisation": {"at 54° from c": 1.88, "along b": 1.95, "at 30° from a": 1.95}, "birefringence_at_long_wavelengths": 0.069, "birefringence_at_589_nm": 0.069, "abbe_number": 30, "onset_of_direct_absorption_at_1_per_μm_eV": 3.27, "onset_above_band_gap_eV": 0.05, "onset_of_direct_absorption_at_10_per_μm_eV": 4.07, "direct_absorption_at_589_nm_per_μm": 0, "efficiency_of_an_ideal_solar_cell_0.5_μm_thick_by_direct_absorption_percent": 0.8}, "ground_state": {"method": "r²SCAN+U", "program": "dft", "energy_above_hull_meV_per_atom": 15, "magnetic_order": "antiferromagnetic"}, "notes_on_the_results": {"notes": ["Every transition is moved up by 2.40 eV, which makes the least direct gap 3.27 eV, as in HSE06. The band gap in HSE06 is 3.22 eV, and without phonons nothing is absorbed between the two.", "The transition across r²SCAN+U's least direct gap is forbidden or nearly so: its Kane energy 2|p|²/m is under 0.01 eV. No transition at that point up to 3.0 eV higher has a mean Kane energy of 1 eV.", "Some polarisation reaches 1 per μm at 3.27 eV, and each has done so by 3.36 eV. But they don't all reach it at once until 4.00 eV.", "Up to 10 eV, the mean ε₂, smoothed by 0.1 eV, has peaks of 1.1 at 4.1 eV, 3.0 at 6.6 eV and 3.2 at 7.6 eV.", "The shift exceeds the gap that it corrects, so the strength of the absorption near the edge is uncertain. Where that absorption is strong, the index is uncertain too, even at long wavelengths. In a magnet one shift for all transitions is crude, and those within an ion's own shell, which colour many such crystals, are missing. With Am, spin–orbit coupling could lower the edge by anything from almost nothing to about 1.2 eV, and no value from this spectrum is corrected for that. If p, d or f levels of Am form a band edge, spin–orbit coupling mixes them, which can brighten a weak or forbidden transition, though not one that parity forbids, and can shrink the spread between polarisations. r²SCAN+U misplaces the f levels of Am, so the transitions from or to them are unreliable.", "The remaining notes are on the crystal's structure and ground state.", "The crystal's relaxation began in space group R32 with 20 atoms in the primitive cell, and didn't keep that symmetry.", "The ground state's band edges weren't searched for again with spin–orbit coupling, so its gap with that may be too wide."]}, "run_times": {"this_property": ["HSE06 single point with band energies, 2 runs (40 atoms, 18 k-points, bands at 4 k-points, spin-polarised): 6.5 to 16 min each on 16 vCPUs.", "PBEsol+U single point, 2 runs (40 atoms, 9 k-points, spin-polarised): 42 to 48 s each on 4 vCPUs (Intel Xeon).", "PBEsol+U search for the lowest filling of the orbitals (40 atoms, 9 k-points, spin-polarised, light settings): 3.7 min on 4 vCPUs (Intel Xeon).", "r²SCAN+U single point with independent-particle optics, 2 runs (40 atoms, 108 k-points, spin-polarised): 3.1 min (1 k-point for the optics, 103 empty bands) and 83 min (152 empty bands, k·p interpolation between the k-points) on 16 vCPUs (Intel Xeon).", "Together these used 29 vCPU-hours."]}}